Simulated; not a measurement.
{"formula": "KTl2ReF8", "space_group": "P2/m", "property": "electric field gradients and quadrupole couplings", "method": {"name": "r²SCAN", "program": "dft", "known_error": "In our tests on 74 crystals, none a known magnet or with a U, 83 quadrupole couplings lay typically 10% from the measured ones, but small ones can be far off, and in four salts with nearly degenerate d orbitals Fe's Mössbauer splittings were mostly 1.6 to 3 times too large."}, "notes": ["The gradients are for atoms at rest. Vzz is the tensor's principal value of largest size. A coupling is the size of eQVzz/h, for the isotope's tabulated quadrupole moment Q (Stone, IAEA, INDC(NDS)-0833, 2021). A site's number counts its element's sites in the structure's order. The gradients are calculated with harder PAW data than usual, which can change the gradients at elements other than Re by about a tenth.", "Spin–orbit coupling is left out, which can move the gradients at and beside Tl and Re. In our tests it moved some heavy elements' by next to nothing, and Bi's in Bi₂Se₃ by over half.", "The gradients are those of the magnetic state, whose order, uneven filling of the orbitals or slight distortion can give a site a gradient or an asymmetry that the structure's symmetry forbids. Where it makes a site's atoms differ, the largest is given. An NQR line leaves out the hyperfine field of that order, which would split it.", "The remaining notes are on the crystal's structure and ground state.", "The magnetic orders were compared without spin–orbit coupling, which is strong on Re, and can change which is lowest.", "r²SCAN can choose the wrong magnetic order, or give one to a crystal that really has none."], "caution": "Some of these results are doubtful; see the notes after them.", "structure": {"cell": {"a": 4.743, "b": 7.895, "c": 6.611, "beta": 94.59}, "sites": [["K", "1a", 0, 0, 0], ["Tl", "2l", 0.5, 0.2405, 0.5], ["Re", "1b", 0, 0.5, 0], ["F", "2m", 0.4209, 0, 0.2753], ["F", "2n", 0.3445, 0.5, 0.1579], ["F", "4o", 0.1175, 0.3198, 0.8332]], "relaxed_in": "r²SCAN", "starting_structure": "a calculated one from the Alexandria database"}, "values": {"sites": {"K": {"Vzz_1e21_V_per_m2": -3.3, "asymmetry": 0.49, "isotope": "39K", "quadrupole_coupling_size_MHz": 4.81, "highest_NQR_line_MHz": 2.5}, "Tl": {"Vzz_1e21_V_per_m2": 26.7, "asymmetry": 0.88}, "Re": {"Vzz_1e21_V_per_m2": -28.1, "asymmetry": 0.34, "Vzz_axis": "at 78° to its shortest bond (to F)", "isotope": "187Re", "quadrupole_coupling_size_MHz": 1316, "highest_NQR_line_MHz": 387}, "F1": {"Vzz_1e21_V_per_m2": 1.99, "asymmetry": 0.36}, "F2": {"Vzz_1e21_V_per_m2": -8.7, "asymmetry": 0.92}, "F3": {"Vzz_1e21_V_per_m2": 10.5, "asymmetry": 0.32}}}, "ground_state": {"method": "r²SCAN", "program": "dft", "energy_above_hull_meV_per_atom": 80, "magnetic_order": "antiferromagnetic", "kind_of_order_is_decided_in_this_method": false}, "notes_on_the_results": {"notes": ["By Löwdin's projections, Re's d orbitals hold 4.43 electrons, and dxy + dx²−y² − (dxz + dyz)/2 − dz² is −0.54, with z along the axis of Vzz. These counts move charge from anions to cations, so they compare only between sites with like neighbours, and to about 0.03 electron. A positive imbalance makes Vzz more positive, but uneven p orbitals, which aren't counted, often outweigh it.", "Where the asymmetry is near 1, Vzz's sign and axis say little.", "The remaining notes are on the crystal's structure and ground state.", "The magnetic order is undecided, since the lowest states are too close to rank with confidence.", "The gap depends on the order: in r²SCAN and on the same k-points, another state, with a net moment of 2.0 μB per formula unit, has a gap that is 0.15 eV narrower.", "Without a U, the gap in r²SCAN of a compound with moments on an open d shell can be several times too narrow."]}, "run_times": {"this_property": ["r²SCAN single point with electric field gradients (24 atoms, 80 k-points, spin-polarised, 800 eV cutoff): 71 s on 16 vCPUs (Intel Xeon).", "r²SCAN single point (24 atoms, 80 k-points, spin-polarised): 50 s on 16 vCPUs (Intel Xeon).", "Together these used 32 vCPU-minutes."]}}